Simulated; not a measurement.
{"subject": "2H-WSe₂ with Br on 1% of the Se sites (3.2×10²⁰ cm⁻³)", "series": ["Dopants on 1% of the Se sites of 2H-WSe₂ (3.2×10²⁰ cm⁻³)", "Br on Se in 2H-WSe₂"], "host": {"name": "2H-WSe₂", "space_group": "P6_3/mmc", "conventional_vectors_ang": {"a": [3.3, 0.0, 0.0], "b": [-1.65, 2.858, 0.0], "c": [0.0, 0.0, 13.151]}, "about": "Its lattice was relaxed beforehand in our DFT code, with r²SCAN+rVV10. It's the bulk layered crystal, and not a monolayer. Where the cell has several layers, only one holds a dopant.", "conduction_edge_at": "0.54 of the way from Γ to K", "valence_edge_at": "Γ"}, "cell": {"about": "One neutral dopant in a periodic cell with the undoped lattice, so the dopants form an ordered array, all of them substitutional, with no pairs, clusters or compensating defects. It doesn't show whether so much can be dissolved, or how much of it would be active in a real sample. In particular, one neutral dopant can't form a negative DX centre by taking another's electron.", "formula": "W50Se99Br", "nearest_dopants_apart_ang": 13.2, "vectors_ang": [[0.0, 0.0, 13.151], [16.5, 0.0, 0.0], [8.25, 14.29, 0.0]]}, "structure": {"method": "r²SCAN+rVV10 in VASP 6.6.1 (our patched build), on a k-mesh of 3×3×3, through Γ, with our own optimiser. PBEsol first relaxed 6 starts with no symmetry in a cell of 72 atoms: the dopant on its site, with its neighbours moved out or in, with a bond broken in either of two ways, and shaken. r²SCAN+rVV10 then relaxed the lowest few there, each with the symmetry that it nearly had, and the best once more with no symmetry and a bond stretched. The lowest, and up to three others that might be lower at this concentration, were then relaxed in this cell. A form with less symmetry is taken only if it's lower by about 0.03 eV. In r²SCAN+rVV10, a dopant whose valence differs from the replaced atom's began with a moment, and unless one is given lost it, or was lower without it. A hybrid's own relaxation, which wasn't run, might trap a carrier that this leaves free.", "site": "Se site, beside 3 W", "point_group": "3m", "keeps_the_site's_symmetry": true, "dopant's_move_ang": 0.09, "bonds_ang": ["W 2.614", "W 2.614", "W 2.614"], "the_replaced_atom's_bonds_ang": ["W 2.533", "W 2.533", "W 2.533"], "atoms_near_the_dopant_ang": ["Br 0.000 0.000 0.000", "W -1.677 -0.968 1.756", "W 0.000 1.937 1.756", "W 1.677 -0.968 1.756", "Se 1.656 2.872 0.081", "Se -1.659 -2.870 0.081", "Se 3.315 -0.002 0.081", "Se 1.659 -2.870 0.081", "Se -3.315 -0.002 0.081", "Se -1.656 2.872 0.081", "Se 0.000 0.000 3.391", "Se -1.650 -0.953 -3.150", "Se 0.000 1.906 -3.150", "Se 1.650 -0.953 -3.150", "W 3.284 1.896 1.759", "W 0.000 -3.792 1.759", "W -3.284 1.896 1.759"]}, "lattice_strain": {"method": "r²SCAN+rVV10 in VASP 6.6.1 (our patched build): the doped cell's stress, less the undoped cell's and corrected for the plane waves' cutoff and the forces left on its atoms, over the host's stiffness. This is the strain that would free the cell, to first order, averaged over the dopant's orientations. It includes the free carriers' own effect. The bands below are at the undoped lattice, and the gap's further change is the undoped host's under this strain, in r²SCAN+rVV10.", "known_error": "Against measured lattices, for 17 dopants in Si, Ge, diamond, GaAs, GaSb and two oxides, the median error in the strain over the dopants' density was 0.25 Å³, or 9%, with every sign right, which passed our check. In those oxides, Nb's in SrTiO₃ was 1% too large, and Sn's in In₂O₃ 37% too small. It has no layered host.", "mean_linear_strain_percent": -0.044, "by_axis_percent": {"across c": -0.043, "along c": -0.048}, "linear_strain_over_the_dopants'_density_ang3": -1.38, "gap's_further_change_eV": -0.002}, "bands": {"method": "Each method is a self-consistent run in VASP 6.6.1 (our patched build) on the structure above, with a Gaussian smearing of 0.08 eV and no spin–orbit coupling. Our own script unfolds its orbitals by projecting them on the host's Bloch states. A doped cell's band edge is where most of the weight of the host's edge state has gone, so the dopant's own states may lie in the gap beyond it. Where the dopant splits degenerate states, an edge or valley is the mean of those that fold onto one k-point of the cell. Changes are from the same cell with no dopant, and an edge's own shift is against the mean potential at the cores of the host's atoms beyond the dopant's neighbours. A share on an atom is that of the weight within all the atoms' spheres. Carriers count as free where over half of their orbital (or 35%, if that gives a whole number of them) lies on the host's few states nearest the edge, or nearly all on its nearest dozen, and the edge itself holds some. Two filled orbitals that share one such state evenly count as one. The plane waves reach 330 eV, with the PAW files Br_GW, Se_GW and W_sv. The undoped host's Fermi surface for that many carriers comes from fine k-meshes of its primitive cell, in the same method, at 0 K, and gives the rigid bands' values. The unfolded band's shift and slope at one pair of k-points then give the values with the dopant, and those with the same carriers in a uniform background in its place. Those points lie away from the array's Bragg planes, on HSE06's surface for the nearest of 0.5, 1, 2 or 3 carriers in the cell. An ordered array also slows an orbital just by mixing in the host's states that it folds nearby, as a random alloy wouldn't. So the slope is divided by that which the same mixture of up to 14 of the nearest would have in the rigid bands. The Fermi level and the edges keep the array's repulsion between those states, except among nearly level ones, whose mean is taken. The optical mass is ne²/ε₀ωp², with ωp unscreened, so a measured plasma edge lies lower by about √ε∞. It has no enhancement by phonons. None of these functionals has the carriers' dynamical screening, which narrows a real doped crystal's gap, and only the hybrid has part of their exchange.", "known_error": "The masses missed our check against measured plasma energies: for 10 pairs of host and dopant, HSE06's median error was 32%, and the meta-GGAs' 19 to 34%. In HSE06, Mo in In₂O₃ got no mass, and counts as a miss. P in Ge was within 1%, Sn in In₂O₃ about 10% too light, C in GaAs 45% too heavy, and Nb in SrTiO₃ 65% too light. Two labs' masses for Al in ZnO themselves differ by a factor of 1.8. The rise of the absorption edge, or of the Fermi level over the valence edge, missed our check: for 10 donors in oxides and GaN, HSE06's was always above the measured one, by a median of 0.24 eV, or 82%, and the meta-GGAs' by 0.23 to 0.29 eV. It had the right order in 39 of the 41 pairs of one lab's samples that differ by over 0.05 eV. The gap's narrowing by carriers missed our check: for Si in β-Ga₂O₃ and Zn in GaAs, HSE06 gave only about 12% of that inferred from measurements, and the meta-GGAs about 5%. Which of a dopant's carriers are bound, and its own levels, weren't checked against measurements, and one dopant in a cell can't be a mixture of charge states. Mo on 6.25% of In₂O₃'s In sites has no free electrons here in HSE06, though measured Mo-doped films have 2 to 5×10²⁰ cm⁻³. In our tests on F in ZnO and Al in Si, a cutoff of 620 eV with finer grids moved the meta-GGAs' change of gap, Fermi level and mass by at most 1%. For Al in 54 atoms of Si, a finer k-mesh moved HSE06's by 3%, 1% and under 1%. The array's shape matters. For 147 dopants in two shapes of cell, scaled to one concentration, r²SCAN's change of gap differed by a median of 0.012 eV (28% of it), and for one in ten by over 0.04 eV, or more than its own size. Between two shapes of cell, for 120 donors and acceptors in r²SCAN, the dopant's effect on the Fermi level differed by a median of 0.006 eV (2% of its depth), and for one in ten by over 0.04 eV (9%). Its effect on the mass differed by under 4% of the mass for nine in ten. ", "r²SCAN, a meta-GGA": {"k_mesh": "3×3×3, through Γ", "spin": "It was started with a moment, and lost it.", "outcome": "Each dopant gives 1 free electron to the host's conduction band, or 3.2×10²⁰ cm⁻³.", "undoped_gap_eV": 1.136, "gap_change_eV": -0.036, "conduction_edge": {"shift_eV": -0.05, "weight_kept_percent": 91, "on_the_dopant_percent": 1.8}, "valence_edge": {"shift_eV": -0.014, "weight_kept_percent": 99, "on_the_dopant_percent": 0.1}, "next_valleys": [{"band": "conduction", "at": "0.25 of the way from K to H", "from_the_edge_when_undoped_eV": 0.255, "change_eV": 0.019}, {"band": "valence", "at": "K", "from_the_edge_when_undoped_eV": 0.225, "change_eV": -0.006}], "free_electrons": {"with_the_dopant": {"optical_mass_in_electron_masses": 0.645, "unscreened_plasma_energy_eV": 0.83}, "undoped_in_a_uniform_background": {"gap_change_eV": -0.001, "fermi_level_above_the_conduction_edge_eV": 0.1, "optical_mass_in_electron_masses": 0.542, "unscreened_plasma_energy_eV": 0.906}, "undoped_with_rigid_bands": {"fermi_level_above_the_conduction_edge_eV": 0.1, "optical_mass_in_electron_masses": 0.542, "optical_mass_by_axis": {"across c": 0.56, "along c": 0.509}, "unscreened_plasma_energy_eV": 0.906, "states_at_the_fermi_level_per_eV_cm3": 5.1e+21}, "rigid_bands'_change_with_spin_orbit_coupling": {"fermi_level's_depth_eV": -0.003, "optical_mass_percent": 3}}, "band_at_the_fermi_surface": {"slope_over_the_undoped_band's": 0.84, "with_only_the_seven_nearest_put_down_to_the_array": 0.78, "with_the_array's_own_slowing": 0.74, "weight_kept_percent": 72, "on_the_dopant_percent": 2.9, "mostly_in_its_shell": "p", "on_the_replaced_atom_when_undoped_percent": 0.3}, "notes": ["It's given no Fermi level with the dopant, since in such layered cells the sampled k-points often disagree with the cell's own k-mesh. Its mass rests on the same points, and so is uncertain.", "It may also have a state with a moment, as another method does. Their energies weren't compared."]}, "TASK, a meta-GGA made for band gaps": {"k_mesh": "3×3×3, through Γ", "spin": "It was started with a moment, and the array's moments are all parallel. An edge's level is the two spins' mean.", "outcome": "The dopant mixes so strongly with the host's conduction band that its electrons are neither clearly free nor clearly bound, so they are given no number, Fermi level or mass.", "undoped_gap_eV": 1.395, "conduction_edge": {"note": "It isn't well defined, since the dopant spreads its weight over levels that lie well apart.", "split_in_the_majority_spin_between": [{"shift_eV": -0.093, "weight_percent": 62}, {"shift_eV": 0.015, "weight_percent": 28}]}, "valence_edge": {"shift_eV": -0.015, "weight_kept_percent": 99, "on_the_dopant_percent": 0.1, "minority_spin_over_majority_eV": 0.01}, "next_valleys": [{"band": "conduction", "at": "0.25 of the way from K to H", "from_the_edge_when_undoped_eV": 0.186, "change_eV": null}, {"band": "valence", "at": "K", "from_the_edge_when_undoped_eV": 0.222, "change_eV": -0.006}]}, "LAK, a meta-GGA made for gaps and bonding": {"k_mesh": "3×3×3, through Γ", "spin": "It was started with a moment, and lost it.", "outcome": "Each dopant gives 1 free electron to the host's conduction band, or 3.2×10²⁰ cm⁻³.", "undoped_gap_eV": 1.201, "gap_change_eV": -0.036, "conduction_edge": {"shift_eV": -0.052, "weight_kept_percent": 90, "on_the_dopant_percent": 1.7, "split_between": [{"shift_eV": -0.064, "weight_percent": 76}, {"shift_eV": 0.006, "weight_percent": 14}]}, "valence_edge": {"shift_eV": -0.016, "weight_kept_percent": 99, "on_the_dopant_percent": 0.1}, "next_valleys": [{"band": "conduction", "at": "0.25 of the way from K to H", "from_the_edge_when_undoped_eV": 0.26, "change_eV": 0.02}, {"band": "valence", "at": "K", "from_the_edge_when_undoped_eV": 0.223, "change_eV": -0.006}], "free_electrons": {"with_the_dopant": {"optical_mass_in_electron_masses": 0.645, "unscreened_plasma_energy_eV": 0.83}, "undoped_in_a_uniform_background": {"gap_change_eV": 0.0, "fermi_level_above_the_conduction_edge_eV": 0.1, "optical_mass_in_electron_masses": 0.541, "unscreened_plasma_energy_eV": 0.907}, "undoped_with_rigid_bands": {"fermi_level_above_the_conduction_edge_eV": 0.101, "optical_mass_in_electron_masses": 0.54, "optical_mass_by_axis": {"across c": 0.559, "along c": 0.506}, "unscreened_plasma_energy_eV": 0.907, "states_at_the_fermi_level_per_eV_cm3": 5e+21}}, "band_at_the_fermi_surface": {"slope_over_the_undoped_band's": 0.84, "with_only_the_seven_nearest_put_down_to_the_array": 0.77, "with_the_array's_own_slowing": 0.73, "weight_kept_percent": 71, "on_the_dopant_percent": 2.9, "mostly_in_its_shell": "p", "on_the_replaced_atom_when_undoped_percent": 0.4}, "notes": ["It's given no Fermi level with the dopant, since in such layered cells the sampled k-points often disagree with the cell's own k-mesh. Its mass rests on the same points, and so is uncertain.", "It may also have a state with a moment, as another method does. Their energies weren't compared."]}, "no_result": {"HSE06": "It wasn't run in this cell."}}, "run_times": ["PBEsol relaxation of a doped cell in VASP, 6 runs (72 atoms): 412 to 1,361 s each on 8 vCPUs (AMD EPYC).", "r²SCAN+rVV10 relaxation of a doped cell in VASP, 4 runs (72 to 150 atoms): 1,220 to 7,971 s each on 32 vCPUs (AMD EPYC).", "r²SCAN bands of the doped cell in VASP, 2 runs (150 atoms): 3,676 to 5,764 s each on 32 vCPUs (AMD EPYC).", "r²SCAN bands of the undoped cell in VASP (150 atoms): 2,673 s on 32 vCPUs (Intel Xeon).", "r²SCAN bands of the undoped cell with carriers in a uniform background in VASP (150 atoms): 2,368 s on 32 vCPUs (AMD EPYC).", "TASK bands of the doped cell in VASP (150 atoms): 5,876 s on 32 vCPUs (AMD EPYC).", "TASK bands of the undoped cell in VASP (150 atoms): 2,021 s on 32 vCPUs (Intel Xeon).", "TASK bands of the undoped cell with carriers in a uniform background in VASP (150 atoms): 3,494 s on 32 vCPUs (Intel Xeon).", "LAK bands of the doped cell in VASP (150 atoms): 5,537 s on 32 vCPUs (AMD EPYC).", "LAK bands of the undoped cell in VASP (150 atoms): 2,473 s on 32 vCPUs (AMD EPYC).", "LAK bands of the undoped cell with carriers in a uniform background in VASP (150 atoms): 2,298 s on 32 vCPUs (Intel Xeon).", "r²SCAN+rVV10 stress of the doped cell in VASP (150 atoms): 17,133 s on 32 vCPUs (Intel Xeon).", "r²SCAN+rVV10 stress of the undoped cell in VASP (150 atoms): 2,980 s on 32 vCPUs (AMD EPYC)."]}